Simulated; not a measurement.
{"formula": "LiSbF6", "space_group": "R-3", "property": "surface energy and band edges", "of": {"face": "(1 0 -1 4)", "termination": "F, with F at 0.65 Å beneath it as cut"}, "method": {"name": "r²SCAN on a slab, with HSE06 for the band edges that are marked so", "program": "dft", "known_error": "In our tests on ten faces, ionisation energies were on average 0.4 eV off in HSE06 and 0.8 in r²SCAN, and up to 1.1 and 1.7 too low (MgO), and seven faces' affinities 0.3 and 0.4 eV off on average, and up to 0.9 and 1.2; the surface energy is untested."}, "notes": ["The band edges are the crystal's own, and leave out the face's states in the gap.", "The cut isn't flat, but goes round some atoms.", "The cut breaks 10.6 Li–F (2.01 Å) bonds per nm², for the two new faces together.", "The slab is bare and stoichiometric. A learned potential (PET-OMat) chose its cut and starting positions, from which r²SCAN relaxed it, with its middle held. A reconstruction may have been missed.", "The values leave out spin–orbit coupling.", "The remaining notes are on the crystal's structure and ground state.", "The gap of a halide in r²SCAN is typically 25 to 35% too narrow, by our tests."], "caution": "Some of these results are doubtful; see the notes after them.", "structure": {"cell": {"a": 5.09, "c": 13.609}, "sites": [["Li", "3a", 0, 0, 0], ["Sb", "3b", 0, 0, 0.5], ["F", "18f", 0.0113, 0.3856, 0.2471]], "relaxed_in": "r²SCAN", "starting_structure": "a calculated one from the Materials Project", "slab": {"atoms": 48, "thickness_A": 16.2, "surface_cell": {"a": 5.09, "b": 7.42, "gamma": 90.0}}}, "values": {"surface_energy_J_per_m2": 0.27, "ionisation_energy_eV": 11.2, "electron_affinity_eV": 4.95, "ionisation_energy_hse06_eV": 12.42, "electron_affinity_hse06_eV": 4.65, "gap_at_face_eV": 5.47, "filled_surface_states_above_valence_top_eV": 0.78, "tensile_surface_stress_averaged_over_directions_N_per_m": 0.2, "outer_atoms_move_out_from_slab_middle_A": {"F": 0.07}}, "ground_state": {"method": "r²SCAN", "program": "dft", "energy_above_hull_meV_per_atom": 0, "magnetic_order": "none"}, "notes_on_the_results": {"notes": ["The gap is wider than any in our tests, so the band edges may be off by more than in those.", "The remaining notes are on the crystal's structure and ground state.", "Learned potentials relaxed some other structures of this formula and put them higher, and DFT didn't calculate them, so one may still be lower."]}, "run_times": {"this_property": ["The learned potential PET-OMat, first guess at the structure, which DFT may not use (8 atoms): 10 s on 4 vCPUs (AMD EPYC).", "The learned potential PET-OMat, screening and relaxations of candidate slabs, 3 runs (at most 128 atoms): from 84 s (1 face) to 8.1 min (14 faces) on 16 vCPUs, summing to 11 min.", "r²SCAN relaxation in a fixed cell, 6 runs (cell with vacuum): from 8 s (24 atoms, 12 k-points, 5 steps) to 25 s (80 atoms, 8 k-points, 3 steps) on 16 vCPUs (AMD EPYC), summing to 1.8 min.", "r²SCAN single point, 6 runs: from 6 s (8 atoms, 108 k-points) to 22 s (24 atoms, 16 k-points, cell with vacuum) on 4 vCPUs (AMD EPYC), summing to 81 s.", "r²SCAN single point, 6 runs (cell with vacuum): from 8 s (48 atoms, 6 k-points) to 32 s (80 atoms, 12 k-points) on 16 vCPUs (AMD EPYC), summing to 99 s.", "r²SCAN single point with band energies, 3 runs (cell with vacuum): from 26 s (40 atoms, 16 k-points, bands at 38 k-points) to 59 s (80 atoms, 12 k-points, bands at 29 k-points) on 16 vCPUs (AMD EPYC), summing to 2.1 min.", "r²SCAN single point with band energies (8 atoms, 4×4×4 k-mesh, bands at 1 k-point): 6 s on 4 vCPUs (AMD EPYC).", "HSE06 single point with band energies (8 atoms, 4×4×4 k-mesh, bands at 1 k-point): 8 s on 16 vCPUs (AMD EPYC).", "HSE06 single point, 3 runs (cell with vacuum): from 21 s (24 atoms, 9 k-points) to 44 s (32 atoms, 6 k-points) on 16 vCPUs (AMD EPYC), summing to 1.8 min.", "Together these used 5.0 vCPU-hours.", "These runs were for 3 cuts of its faces together."]}}